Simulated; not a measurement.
{"formula": "Cs2PtI6", "space_group": "Fm-3m", "property": "spin–orbit splittings at the band edges", "method": {"name": "r²SCAN with spin–orbit coupling", "program": "dft", "known_error": "In our tests on 11 semiconductors with no atom heavier than tellurium, r²SCAN's split-off energies were typically 5% under the measured ones (in Carrier and Wei, arXiv:cond-mat/0403409), while its gaps are usually too narrow, and its spin splittings have had only one test against measurement (Sakano et al., arXiv:1205.3005)."}, "notes": ["The bands, and so the gap, were made self-consistent with spin–orbit coupling, with no atom moved.", "The crystal has an inversion, which with time reversal keeps every level twofold, so no band's spins are split."], "caution": "Some of these results are doubtful; see the notes after them.", "values": {"r²SCAN_gap_without_the_coupling_eV": 0.59, "r²SCAN_gap_with_the_coupling_eV": 0.5, "valence_top_at": "Γ", "conduction_bottom_at": "X", "valence_spin_splitting_meV": 0, "valence_spin_splitting_coefficient_α_eV_Å": 0, "conduction_spin_splitting_meV": 0, "conduction_spin_splitting_coefficient_α_eV_Å": 0}, "measured": ["Measured: band gap 1.3 eV (powder, experimental gap).", "Measured: optical gap 1.3 eV (powder, UV-vis-NIR with integrating sphere)."], "structure": {"cell": {"a": 11.329}, "sites": [["Cs", "8c", 0.25, 0.25, 0.25], ["Pt", "4a", 0, 0, 0], ["I", "24e", 0.2378, 0, 0]], "relaxed_in": "r²SCAN+rVV10", "starting_structure": "a measured one from the Crystallography Open Database"}, "ground_state": {"method": "r²SCAN+rVV10", "program": "dft", "energy_above_hull_meV_per_atom": 0, "magnetic_order": "none"}, "notes_on_the_results": {"notes": ["Without the coupling, the valence edge at Γ is a threefold level. With it, the second pair of levels there lies under 1 meV lower than the first, and the third 141 meV lower. The closest fit to one threefold level has a split-off energy of 141 meV. That doesn't count as a value, since without the coupling another level lies 345 meV lower, and the coupling here may be strong enough to mingle the two.", "Without the coupling, the conduction edge isn't a threefold level that lies clear of the other bands, so it gets no split-off energy.", "The remaining notes are on the crystal's structure and ground state.", "Learned potentials relaxed some other structures of this formula and put them higher, and DFT didn't calculate them, so one may still be lower.", "In our tests on compounds of Rh, Ir, Pd, Pt or Au with oxygen or a halogen, so narrow a gap in r²SCAN+rVV10 was typically 45 to 65% narrower than HSE06's, which may itself be too wide."]}, "run_times": {"this_property": ["r²SCAN single point, 2 runs (9 atoms): 7 s (3×3×3 k-mesh) and 10 s (5×5×5 k-mesh) on 4 vCPUs (AMD EPYC).", "r²SCAN single point with band energies, 3 runs (9 atoms, 4×4×4 k-mesh): from 11 s (bands at 11 k-points) to 18 s (bands at 33 k-points) on 4 vCPUs (AMD EPYC), summing to 41 s.", "r²SCAN+SOC single point with band energies (9 atoms, 4×4×4 k-mesh, with a search for the band edges over many further k-points): 13 s on 16 vCPUs (AMD EPYC).", "Together these used 7.3 vCPU-minutes."]}}